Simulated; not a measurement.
{"formula": "Cs5RbCl6", "space_group": "C2/m", "property": "Bader charges", "method": {"name": "r²SCAN+rVV10, with Bader's analysis of the density", "program": "our DFT code", "known_error": "In our tests on over 100 crystals, our DFT code's and VASP's mean charges of an element differed by 0.01 e in the median, and by about 0.3 e at most, in perchlorates, where our DFT code's match a calculation with all the electrons."}, "notes": ["A Bader charge is not an oxidation state: in a salt it's usually smaller, and in an alloy it also counts how the atoms share the space.", "Our own script averages the atoms' charges, and gives any maximum of the density on a bond between two like atoms of a non-metal or metalloid to those atoms.", "The remaining notes are on the crystal's structure and ground state.", "The gap of a halide in r²SCAN+rVV10 is typically 25 to 35% too narrow, by our tests."], "values": {"mean_charges_e": {"Cs": 0.85, "Rb": 0.86, "Cl": -0.85}, "mean_basin_volumes_Å3": {"Cs": 39.7, "Rb": 29.9, "Cl": 39.7}}, "structure": {"cell": {"a": 8.41, "b": 14.554, "c": 8.4, "beta": 109.49}, "sites": [["Cs", "2a", 0, 0, 0], ["Cs", "4g", 0, 0.3304, 0], ["Cs", "4h", 0, 0.1658, 0.5], ["Rb", "2d", 0, 0.5, 0.5], ["Cl", "4i", 0.2598, 0, 0.7464], ["Cl", "8j", 0.2423, 0.3385, 0.7432]], "relaxed_in": "r²SCAN+rVV10", "starting_structure": "a calculated one from the Alexandria database"}, "ground_state": {"method": "r²SCAN+rVV10", "program": "our DFT code", "energy_above_hull_meV_per_atom": 36, "magnetic_order": "none"}, "notes_on_the_results": {"notes": ["The basins leave out 4% of the cell, where the density is under 0.001 electrons per bohr³."]}, "run_times": {"this_property": ["Our DFT code, r²SCAN+rVV10 single point with Bader charges (12 atoms, 100 k-points): 9 s on 16 vCPUs (AMD EPYC)."]}}